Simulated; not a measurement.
{"material": "Pd(111) on Pd-ended PdCoO₂(0001) (delafossite structure)", "family": "metal films on metallic oxides", "design": {"metal": "Pd(111)", "substrate": "PdCoO2(0001):Pd"}, "interface": "Pd(111) on Pd-ended PdCoO₂(0001) (delafossite structure)", "metal_structure": "fcc", "model": "A clean film on a clean face, at 0 K. It is strained to a common cell with at least six of its atoms to a layer, and never to a smaller one or a multiple of that, even where the two lattices match, so it usually meets the face at many different sites. The work of adhesion is the work to part them, or twice the metal's surface energy if that is less. The contact angle follows from it by the Young–Dupré equation.", "method": "r²SCAN+rVV10 with PAW at 450 eV, in the DFT code. The learned potential PET-MAD searched for the face's reconstruction and the film's placing, and DFT relaxed the lowest that it found, with the ceramic's lower half held and the film's outer layers rigid. There is no dipole correction. Each material's crystal and surface energy, and an insulator's band edges, were calculated once beforehand, and aren't among this design's timed runs.", "check_against_measurements": {"summary": "No measurement of wetting was found for these crystals, so the values are unchecked. On insulating oxides and halides, the same method's changes were 0.73 J/m² off, against 0.84 for predicting none.", "properties": {}}, "warnings": ["This face's ending names its highest atoms, or an ionic crystal's highest cation, which needn't make up its whole outer plane."], "caution": "Some of these results are doubtful; see the notes after them.", "work_of_adhesion_J_per_m2": 3.78, "work_to_part_J_per_m2": 4.08, "work_to_part_before_sides_relax_J_per_m2": 4.1, "work_to_part_by_PET_MAD_J_per_m2": 3.33, "given_back_as_sides_relax_J_per_m2": {"film": 0.02, "ceramic": 0.01}, "contact_angle_degrees": 0, "metal_surface_energy_J_per_m2": 1.89, "ceramic_surface_energy_mean_of_both_faces_J_per_m2": 2.5, "first_layer_above_highest_ceramic_atom_angstrom": 2.29, "first_layer_to_nearest_ceramic_atom": {"Pd–Pd": {"least_angstrom": 2.47, "mean_angstrom": 2.57, "film_atoms": 7, "film_atoms_near_the_least": 7, "near_means_within_angstrom": 0.35}, "Pd–O": {"least_angstrom": 4.5, "mean_angstrom": 4.52, "film_atoms": 7, "film_atoms_near_the_least": 7, "near_means_within_angstrom": 0.35}, "Pd–Co": {"least_angstrom": 5.3, "mean_angstrom": 5.45, "film_atoms": 7, "film_atoms_near_the_least": 7, "near_means_within_angstrom": 0.35}}, "in_the_top_angstrom_of_a_cell_of_the_bare_face": "1 Pd", "area_angstrom2": 48.0, "film_principal_strains": [0.0225, 0.0225], "angle_as_laid_between_film_shortest_in_plane_bond_and_face_shortest_repeat_degrees": 21.8, "k_mesh": [4, 4, 1], "crystals": ["PdCoO₂ is indexed in R-3m, with a = 2.814 Å, c = 17.721 Å, as DFT relaxed it. It started from the Materials Project's entry mp-18919, which PET-MAD relaxed first."], "structure_relaxed_by_PET_MAD": {"cell_angstrom": [[-7.034, 2.437, 0.0], [-5.627, -4.873, 0.0], [0.0, 0.0, 29.852]], "elements": ["Pd", "Pd", "Pd", "Pd", "Pd", "Pd", "Pd", "O", "O", "O", "O", "O", "O", "O", "Co", "Co", "Co", "Co", "Co", "Co", "Co", "O", "O", "O", "O", "O", "O", "O", "Pd", "Pd", "Pd", "Pd", "Pd", "Pd", "Pd", "O", "O", "O", "O", "O", "O", "O", "Co", "Co", "Co", "Co", "Co", "Co", "Co", "O", "O", "O", "O", "O", "O", "O", "Pd", "Pd", "Pd", "Pd", "Pd", "Pd", "Pd", "Pd", "Pd", "Pd", "Pd", "Pd", "Pd", "Pd", "Pd", "Pd", "Pd", "Pd", "Pd", "Pd", "Pd", "Pd", "Pd", "Pd", "Pd", "Pd", "Pd", "Pd"], "positions_angstrom": [[-8.445, -3.268, 15.307], [-7.01, -0.819, 15.353], [-5.634, -3.265, 15.365], [-4.248, -0.806, 15.339], [-9.815, -0.816, 15.337], [-1.433, -0.833, 15.37], [-5.631, 1.663, 15.327], [-8.443, -3.254, 13.261], [-7.031, -0.812, 13.274], [-5.628, -3.25, 13.279], [-4.233, -0.81, 13.272], [-9.84, -0.809, 13.271], [-1.415, -0.816, 13.276], [-5.631, 1.638, 13.267], [-9.85, -2.434, 12.316], [-8.442, 0.001, 12.32], [-7.035, -2.437, 12.321], [-5.632, 0.003, 12.32], [-4.224, -2.437, 12.325], [-2.82, -0.003, 12.318], [-7.041, 2.439, 12.322], [-4.224, 0.814, 11.356], [-8.439, -1.624, 11.357], [-7.04, -4.061, 11.358], [-5.628, -1.623, 11.36], [-11.259, -1.621, 11.359], [-2.818, -1.628, 11.359], [-7.037, 0.816, 11.358], [-4.22, 0.812, 9.357], [-8.441, -1.624, 9.357], [-7.034, -4.061, 9.357], [-5.627, -1.624, 9.357], [-11.255, -1.624, 9.357], [-2.814, -1.624, 9.357], [-7.034, 0.812, 9.357], [-4.215, 0.807, 7.378], [-8.435, -1.63, 7.378], [-7.028, -4.067, 7.378], [-5.622, -1.63, 7.378], [-11.249, -1.63, 7.378], [-2.808, -1.63, 7.378], [-7.028, 0.807, 7.378], [-8.434, -3.255, 6.389], [-7.027, -0.819, 6.389], [-5.62, -3.255, 6.389], [-4.214, -0.819, 6.389], [-9.841, -0.819, 6.389], [-1.4, -0.819, 6.389], [-5.62, 1.618, 6.389], [-9.841, -2.443, 5.5], [-8.434, -0.006, 5.5], [-7.027, -2.443, 5.5], [-5.62, -0.006, 5.5], [-4.213, -2.443, 5.5], [-2.807, -0.006, 5.5], [-7.027, 2.43, 5.5], [-15.546, -0.447, 17.765], [-10.756, -1.216, 17.678], [-12.916, 0.584, 17.634], [-8.141, -0.126, 17.628], [-15.884, -3.253, 17.683], [-11.095, -4.023, 17.709], [-13.303, -2.203, 17.651], [-14.924, -1.992, 19.916], [-10.124, -2.691, 19.927], [-12.331, -0.941, 19.891], [-14.517, 0.816, 19.906], [-9.706, 0.085, 19.894], [-17.533, -3.05, 19.906], [-12.731, -3.732, 19.89], [-14.329, -3.501, 22.106], [-16.54, -1.76, 22.106], [-11.717, -2.456, 22.106], [-13.927, -0.716, 22.106], [-9.104, -1.412, 22.106], [-11.315, 0.328, 22.106], [-6.491, -0.368, 22.106], [-15.535, -0.484, 24.352], [-10.712, -1.18, 24.352], [-12.922, 0.561, 24.352], [-8.099, -0.136, 24.352], [-15.937, -3.268, 24.352], [-11.114, -3.965, 24.352], [-13.324, -2.224, 24.352]]}, "structure_relaxed_by_DFT": {"cell_angstrom": [[-7.034, 2.437, 0.0], [-5.627, -4.873, 0.0], [0.0, 0.0, 29.852]], "elements": ["Pd", "Pd", "Pd", "Pd", "Pd", "Pd", "Pd", "O", "O", "O", "O", "O", "O", "O", "Co", "Co", "Co", "Co", "Co", "Co", "Co", "O", "O", "O", "O", "O", "O", "O", "Pd", "Pd", "Pd", "Pd", "Pd", "Pd", "Pd", "O", "O", "O", "O", "O", "O", "O", "Co", "Co", "Co", "Co", "Co", "Co", "Co", "O", "O", "O", "O", "O", "O", "O", "Pd", "Pd", "Pd", "Pd", "Pd", "Pd", "Pd", "Pd", "Pd", "Pd", "Pd", "Pd", "Pd", "Pd", "Pd", "Pd", "Pd", "Pd", "Pd", "Pd", "Pd", "Pd", "Pd", "Pd", "Pd", "Pd", "Pd", "Pd"], "positions_angstrom": [[-8.453, -3.255, 15.295], [-7.002, -0.82, 15.339], [-5.639, -3.275, 15.358], [-4.232, -0.827, 15.327], [-9.819, -0.834, 15.322], [-1.438, -0.837, 15.37], [-5.631, 1.634, 15.312], [-8.444, -3.255, 13.255], [-7.03, -0.813, 13.277], [-5.628, -3.252, 13.285], [-4.233, -0.812, 13.272], [-9.841, -0.812, 13.269], [-1.416, -0.816, 13.286], [-5.63, 1.636, 13.264], [-9.849, -2.435, 12.31], [-8.441, 0.002, 12.318], [-7.034, -2.438, 12.319], [-5.631, 0.002, 12.316], [-4.223, -2.438, 12.323], [-2.817, -0.003, 12.316], [-7.039, 2.438, 12.32], [-4.224, 0.812, 11.35], [-8.438, -1.623, 11.351], [-7.038, -4.063, 11.354], [-5.628, -1.625, 11.356], [-11.26, -1.622, 11.354], [-2.816, -1.628, 11.355], [-7.038, 0.816, 11.354], [-4.22, 0.812, 9.357], [-8.441, -1.624, 9.357], [-7.034, -4.061, 9.357], [-5.627, -1.624, 9.357], [-11.255, -1.624, 9.357], [-2.814, -1.624, 9.357], [-7.034, 0.812, 9.357], [-4.215, 0.807, 7.378], [-8.435, -1.63, 7.378], [-7.028, -4.067, 7.378], [-5.622, -1.63, 7.378], [-11.249, -1.63, 7.378], [-2.808, -1.63, 7.378], [-7.028, 0.807, 7.378], [-8.434, -3.255, 6.389], [-7.027, -0.819, 6.389], [-5.62, -3.255, 6.389], [-4.214, -0.819, 6.389], [-9.841, -0.819, 6.389], [-1.4, -0.819, 6.389], [-5.62, 1.618, 6.389], [-9.841, -2.443, 5.5], [-8.434, -0.006, 5.5], [-7.027, -2.443, 5.5], [-5.62, -0.006, 5.5], [-4.213, -2.443, 5.5], [-2.807, -0.006, 5.5], [-7.027, 2.43, 5.5], [-15.541, -0.478, 17.74], [-10.739, -1.179, 17.671], [-12.925, 0.589, 17.61], [-8.142, -0.129, 17.608], [-15.915, -3.24, 17.676], [-11.104, -3.979, 17.703], [-13.302, -2.2, 17.643], [-14.921, -1.996, 19.888], [-10.125, -2.681, 19.894], [-12.335, -0.931, 19.864], [-14.513, 0.826, 19.865], [-9.699, 0.086, 19.868], [-17.532, -3.042, 19.875], [-12.737, -3.726, 19.862], [-14.328, -3.497, 22.066], [-16.538, -1.756, 22.066], [-11.715, -2.453, 22.066], [-13.926, -0.712, 22.066], [-9.102, -1.408, 22.066], [-11.313, 0.332, 22.066], [-6.489, -0.364, 22.066], [-15.533, -0.48, 24.313], [-10.71, -1.176, 24.313], [-12.921, 0.564, 24.313], [-8.097, -0.132, 24.313], [-15.935, -3.265, 24.313], [-11.112, -3.961, 24.313], [-13.323, -2.221, 24.313]]}, "work_of_adhesion_is_capped": "The calculated work to part is larger than the metal's own work of cohesion, so the work of adhesion is the latter. The work to part is the interface's, and a margin of under about 0.1 J/m² doesn't settle which would break first.", "notes_on_the_results": {"known_limit": "There is no Hubbard U, and no spin unless the metal is a magnet, so the oxide's metal ions at the cut face may be poorly described. "}, "run_times": ["search of a film's placings with PET-MAD (84 atoms): 43 s on 16 vCPUs (AMD EPYC).", "r²SCAN+rVV10 relaxation of a slab, 5 runs (28 to 84 atoms): 33 to 319 s each on 16 vCPUs (AMD EPYC, Intel Xeon)."]}